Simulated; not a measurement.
{"series": "Core levels of the products of the adsorption of CO on Si(100)", "what_changes": "how the surface is ended", "about": "These values are gathered from the members' own records, and the series may have further members that aren't given here. A pair of members is compared in the methods that have both. The methods disagree on it if two put it in opposite orders, each by more than any stated margin, and it's otherwise too close to tell if one is within that margin. Signs are counted likewise. A percentage is null where the mean size is within the margin. Agreement between methods doesn't show that they're right.", "quantities": [{"quantity": "C 1s binding energy from the clean face's vacuum level, in eV", "methods_and_checks": ["Plane-wave PAW DFT in VASP 6.6.1, as the difference of total energies with and without a core hole, corrected on a surface for the hole's periodic images. Each functional takes the same structure, which r²SCAN+rVV10 in our DFT code relaxed, mostly from a learned potential's proposal. Each element's binding energies are tied to one measured line, so the functionals' agreement on their size shows little, and it's their changes between members that test them. The runs have a frozen core, and on our test molecules r²SCAN's 2p shifts of Al, Si, P and S were on average 6 to 7% larger than all-electron PySCF's, by up to 0.6 eV, and some metals' were off by as large a share or more. A small shift whose initial- and final-state parts nearly cancel can be off by a larger one. A member with unlike atoms of an element gives the sort that its note names. Unless the quantity names an element, that atom can be of another element from one member to the next, as the one that binds comes first. Outside metals each face has its own zero, its vacuum level, so a change of binding energy between faces includes that of their potentials, and spectra wouldn't show it as it stands. Members can differ in their site and coverage, and their own records have the known errors."], "members": [{"member": "Si(100)-(2×1), with one F on each dimer atom", "note": "1s of C in CO, bonded to O, and to 2 Si of the surface; its own record has a doubt. Its energy was slow to settle, probably as electrons drifted into a level that the hole pulls down, so every functional's value may include some or all of that transfer.", "r²SCAN": 291.65, "HSE06": 291.94, "PBEsol": 291.67}, {"member": "Si(100)-(2×1), with one H on each dimer atom", "note": "1s of C in CO, bonded to O, and to 2 Si of the surface; its own record has a doubt. Its energy was slow to settle, probably as electrons drifted into a level that the hole pulls down, so every functional's value may include some or all of that transfer.", "r²SCAN": 290.2, "HSE06": 290.41, "PBEsol": 290.26}, {"member": "Si(100)-(2×1), with one NH₂ and one H on each dimer, and every NH₂ on the same side of the row", "note": "1s of C in CO, bonded to O, and to N and Si of the surface; its own record has a doubt. Its energy was slow to settle, probably as electrons drifted into a level that the hole pulls down, so every functional's value may include some or all of that transfer.", "r²SCAN": 291.01, "HSE06": 291.23, "PBEsol": 290.96}, {"member": "Si(100)-(2×1), with one OH and one H on each dimer, and every OH on the same side of the row", "note": "1s of C in CO, bonded to O, and to 2 Si of the surface; its own record has a doubt. Its energy was slow to settle, probably as electrons drifted into a level that the hole pulls down, so every functional's value may include some or all of that transfer.", "r²SCAN": 289.77, "HSE06": 290.07, "PBEsol": 289.83}], "agreement": {"margin": 0.1, "all methods": {"on_each_member's_sign": {"agree": 4, "disagree": 0}, "on_each_pair's_order": {"agree": 6, "disagree": 0}}, "HSE06 against r²SCAN": {"on_each_member's_sign": {"agree": 4, "disagree": 0}, "on_each_pair's_order": {"agree": 6, "disagree": 0}, "mean_difference": 0.255, "mean_absolute_difference_as_percent_of_the_mean_size": 0.1, "mean_absolute_difference_in_changes_between_members_as_percent_of_their_mean_size": 5.3}, "PBEsol against r²SCAN": {"on_each_member's_sign": {"agree": 4, "disagree": 0}, "on_each_pair's_order": {"agree": 6, "disagree": 0}, "mean_difference": 0.0225, "mean_absolute_difference_as_percent_of_the_mean_size": 0.0, "mean_absolute_difference_in_changes_between_members_as_percent_of_their_mean_size": 5.7}}}, {"quantity": "shift from free CO's C bonded to O, in eV", "methods_and_checks": ["Plane-wave PAW DFT in VASP 6.6.1, as the difference of total energies with and without a core hole, corrected on a surface for the hole's periodic images. Each functional takes the same structure, which r²SCAN+rVV10 in our DFT code relaxed, mostly from a learned potential's proposal. Each element's binding energies are tied to one measured line, so the functionals' agreement on their size shows little, and it's their changes between members that test them. The runs have a frozen core, and on our test molecules r²SCAN's 2p shifts of Al, Si, P and S were on average 6 to 7% larger than all-electron PySCF's, by up to 0.6 eV, and some metals' were off by as large a share or more. A small shift whose initial- and final-state parts nearly cancel can be off by a larger one. A member with unlike atoms of an element gives the sort that its note names. Unless the quantity names an element, that atom can be of another element from one member to the next, as the one that binds comes first. Outside metals each face has its own zero, its vacuum level, so a change of binding energy between faces includes that of their potentials, and spectra wouldn't show it as it stands. Members can differ in their site and coverage, and their own records have the known errors."], "members": [{"member": "Si(100)-(2×1), with one F on each dimer atom", "note": "1s of C in CO, bonded to O, and to 2 Si of the surface; counted from free CO's C bonded to O; its own record has a doubt. Its energy was slow to settle, probably as electrons drifted into a level that the hole pulls down, so every functional's value may include some or all of that transfer.", "r²SCAN": -4.69, "HSE06": -4.57, "PBEsol": -4.72}, {"member": "Si(100)-(2×1), with one H on each dimer atom", "note": "1s of C in CO, bonded to O, and to 2 Si of the surface; counted from free CO's C bonded to O; its own record has a doubt. Its energy was slow to settle, probably as electrons drifted into a level that the hole pulls down, so every functional's value may include some or all of that transfer.", "r²SCAN": -6.14, "HSE06": -6.1, "PBEsol": -6.12}, {"member": "Si(100)-(2×1), with one NH₂ and one H on each dimer, and every NH₂ on the same side of the row", "note": "1s of C in CO, bonded to O, and to N and Si of the surface; counted from free CO's C bonded to O; its own record has a doubt. Its energy was slow to settle, probably as electrons drifted into a level that the hole pulls down, so every functional's value may include some or all of that transfer.", "r²SCAN": -5.33, "HSE06": -5.28, "PBEsol": -5.43}, {"member": "Si(100)-(2×1), with one OH and one H on each dimer, and every OH on the same side of the row", "note": "1s of C in CO, bonded to O, and to 2 Si of the surface; counted from free CO's C bonded to O; its own record has a doubt. Its energy was slow to settle, probably as electrons drifted into a level that the hole pulls down, so every functional's value may include some or all of that transfer.", "r²SCAN": -6.57, "HSE06": -6.44, "PBEsol": -6.56}], "agreement": {"margin": 0.1, "all methods": {"on_each_member's_sign": {"agree": 4, "disagree": 0}, "on_each_pair's_order": {"agree": 6, "disagree": 0}}, "HSE06 against r²SCAN": {"on_each_member's_sign": {"agree": 4, "disagree": 0}, "on_each_pair's_order": {"agree": 6, "disagree": 0}, "mean_difference": 0.085, "mean_absolute_difference_as_percent_of_the_mean_size": 1.5, "mean_absolute_difference_in_changes_between_members_as_percent_of_their_mean_size": 5.3}, "PBEsol against r²SCAN": {"on_each_member's_sign": {"agree": 4, "disagree": 0}, "on_each_pair's_order": {"agree": 6, "disagree": 0}, "mean_difference": -0.025, "mean_absolute_difference_as_percent_of_the_mean_size": 0.7, "mean_absolute_difference_in_changes_between_members_as_percent_of_their_mean_size": 6.2}}}, {"quantity": "O 1s binding energy from the clean face's vacuum level, in eV", "methods_and_checks": ["Plane-wave PAW DFT in VASP 6.6.1, as the difference of total energies with and without a core hole, corrected on a surface for the hole's periodic images. Each functional takes the same structure, which r²SCAN+rVV10 in our DFT code relaxed, mostly from a learned potential's proposal. Each element's binding energies are tied to one measured line, so the functionals' agreement on their size shows little, and it's their changes between members that test them. The runs have a frozen core, and on our test molecules r²SCAN's 2p shifts of Al, Si, P and S were on average 6 to 7% larger than all-electron PySCF's, by up to 0.6 eV, and some metals' were off by as large a share or more. A small shift whose initial- and final-state parts nearly cancel can be off by a larger one. A member with unlike atoms of an element gives the sort that its note names. Unless the quantity names an element, that atom can be of another element from one member to the next, as the one that binds comes first. Outside metals each face has its own zero, its vacuum level, so a change of binding energy between faces includes that of their potentials, and spectra wouldn't show it as it stands. Members can differ in their site and coverage, and their own records have the known errors."], "members": [{"member": "Si(100)-(2×1), with one F on each dimer atom", "note": "1s of O in CO, bonded to C; its own record has a doubt. Its energy was slow to settle, probably as electrons drifted into a level that the hole pulls down, so every functional's value may include some or all of that transfer.", "r²SCAN": 536.98, "HSE06": 537.08, "PBEsol": 536.99}, {"member": "Si(100)-(2×1), with one H on each dimer atom", "note": "1s of O in CO, bonded to C; its own record has a doubt. Its energy was slow to settle, probably as electrons drifted into a level that the hole pulls down, so every functional's value may include some or all of that transfer.", "r²SCAN": 535.54, "HSE06": 535.56, "PBEsol": 535.59}, {"member": "Si(100)-(2×1), with one NH₂ and one H on each dimer, and every NH₂ on the same side of the row", "note": "1s of O in CO, bonded to C; its own record has a doubt. Its energy was slow to settle, probably as electrons drifted into a level that the hole pulls down, so every functional's value may include some or all of that transfer.", "r²SCAN": 534.96, "HSE06": 534.92, "PBEsol": 535.03}, {"member": "Si(100)-(2×1), with one OH and one H on each dimer, and every OH on the same side of the row", "note": "1s of O in CO, bonded to C; its own record has a doubt. Its energy was slow to settle, probably as electrons drifted into a level that the hole pulls down, so every functional's value may include some or all of that transfer.", "r²SCAN": 535.34, "HSE06": 535.41, "PBEsol": 535.37}], "agreement": {"margin": 0.1, "all methods": {"on_each_member's_sign": {"agree": 4, "disagree": 0}, "on_each_pair's_order": {"agree": 6, "disagree": 0}}, "HSE06 against r²SCAN": {"on_each_member's_sign": {"agree": 4, "disagree": 0}, "on_each_pair's_order": {"agree": 6, "disagree": 0}, "mean_difference": 0.0375, "mean_absolute_difference_as_percent_of_the_mean_size": 0.0, "mean_absolute_difference_in_changes_between_members_as_percent_of_their_mean_size": 7.5}, "PBEsol against r²SCAN": {"on_each_member's_sign": {"agree": 4, "disagree": 0}, "on_each_pair's_order": {"agree": 6, "disagree": 0}, "mean_difference": 0.04, "mean_absolute_difference_as_percent_of_the_mean_size": 0.0, "mean_absolute_difference_in_changes_between_members_as_percent_of_their_mean_size": 3.2}}}, {"quantity": "shift from free CO's O bonded to C, in eV", "methods_and_checks": ["Plane-wave PAW DFT in VASP 6.6.1, as the difference of total energies with and without a core hole, corrected on a surface for the hole's periodic images. Each functional takes the same structure, which r²SCAN+rVV10 in our DFT code relaxed, mostly from a learned potential's proposal. Each element's binding energies are tied to one measured line, so the functionals' agreement on their size shows little, and it's their changes between members that test them. The runs have a frozen core, and on our test molecules r²SCAN's 2p shifts of Al, Si, P and S were on average 6 to 7% larger than all-electron PySCF's, by up to 0.6 eV, and some metals' were off by as large a share or more. A small shift whose initial- and final-state parts nearly cancel can be off by a larger one. A member with unlike atoms of an element gives the sort that its note names. Unless the quantity names an element, that atom can be of another element from one member to the next, as the one that binds comes first. Outside metals each face has its own zero, its vacuum level, so a change of binding energy between faces includes that of their potentials, and spectra wouldn't show it as it stands. Members can differ in their site and coverage, and their own records have the known errors."], "members": [{"member": "Si(100)-(2×1), with one F on each dimer atom", "note": "1s of O in CO, bonded to C; counted from free CO's O bonded to C; its own record has a doubt. Its energy was slow to settle, probably as electrons drifted into a level that the hole pulls down, so every functional's value may include some or all of that transfer.", "r²SCAN": -5.67, "HSE06": -5.52, "PBEsol": -5.75}, {"member": "Si(100)-(2×1), with one H on each dimer atom", "note": "1s of O in CO, bonded to C; counted from free CO's O bonded to C; its own record has a doubt. Its energy was slow to settle, probably as electrons drifted into a level that the hole pulls down, so every functional's value may include some or all of that transfer.", "r²SCAN": -7.11, "HSE06": -7.05, "PBEsol": -7.15}, {"member": "Si(100)-(2×1), with one NH₂ and one H on each dimer, and every NH₂ on the same side of the row", "note": "1s of O in CO, bonded to C; counted from free CO's O bonded to C; its own record has a doubt. Its energy was slow to settle, probably as electrons drifted into a level that the hole pulls down, so every functional's value may include some or all of that transfer.", "r²SCAN": -7.69, "HSE06": -7.68, "PBEsol": -7.71}, {"member": "Si(100)-(2×1), with one OH and one H on each dimer, and every OH on the same side of the row", "note": "1s of O in CO, bonded to C; counted from free CO's O bonded to C; its own record has a doubt. Its energy was slow to settle, probably as electrons drifted into a level that the hole pulls down, so every functional's value may include some or all of that transfer.", "r²SCAN": -7.31, "HSE06": -7.19, "PBEsol": -7.37}], "agreement": {"margin": 0.1, "all methods": {"on_each_member's_sign": {"agree": 4, "disagree": 0}, "on_each_pair's_order": {"agree": 6, "disagree": 0}}, "HSE06 against r²SCAN": {"on_each_member's_sign": {"agree": 4, "disagree": 0}, "on_each_pair's_order": {"agree": 6, "disagree": 0}, "mean_difference": 0.085, "mean_absolute_difference_as_percent_of_the_mean_size": 1.2, "mean_absolute_difference_in_changes_between_members_as_percent_of_their_mean_size": 7.7}, "PBEsol against r²SCAN": {"on_each_member's_sign": {"agree": 4, "disagree": 0}, "on_each_pair's_order": {"agree": 6, "disagree": 0}, "mean_difference": -0.05, "mean_absolute_difference_as_percent_of_the_mean_size": 0.7, "mean_absolute_difference_in_changes_between_members_as_percent_of_their_mean_size": 3.2}}}, {"quantity": "shift from the substrate's own line, of a surface atom that the species has changed, in eV", "methods_and_checks": ["Plane-wave PAW DFT in VASP 6.6.1, as the difference of total energies with and without a core hole, corrected on a surface for the hole's periodic images. Each functional takes the same structure, which r²SCAN+rVV10 in our DFT code relaxed, mostly from a learned potential's proposal. Each element's binding energies are tied to one measured line, so the functionals' agreement on their size shows little, and it's their changes between members that test them. The runs have a frozen core, and on our test molecules r²SCAN's 2p shifts of Al, Si, P and S were on average 6 to 7% larger than all-electron PySCF's, by up to 0.6 eV, and some metals' were off by as large a share or more. A small shift whose initial- and final-state parts nearly cancel can be off by a larger one. A member with unlike atoms of an element gives the sort that its note names. Unless the quantity names an element, that atom can be of another element from one member to the next, as the one that binds comes first. Outside metals each face has its own zero, its vacuum level, so a change of binding energy between faces includes that of their potentials, and spectra wouldn't show it as it stands. Members can differ in their site and coverage, and their own records have the known errors."], "members": [{"member": "Si(100)-(2×1), with one F on each dimer atom", "note": "2p3/2 of surface Si bonded to F and 2 Si, and to C of the species", "r²SCAN": 1.16, "HSE06": 1.15, "PBEsol": 1.03}, {"member": "Si(100)-(2×1), with one H on each dimer atom", "note": "2p3/2 of surface Si bonded to H and 2 Si, and to C of the species", "r²SCAN": 0.31, "HSE06": 0.31, "PBEsol": 0.24}, {"member": "Si(100)-(2×1), with one NH₂ and one H on each dimer, and every NH₂ on the same side of the row", "note": "2p3/2 of surface Si bonded to 3 Si, and to C of the species", "r²SCAN": 0.33, "HSE06": 0.34, "PBEsol": 0.28}, {"member": "Si(100)-(2×1), with one OH and one H on each dimer, and every OH on the same side of the row", "note": "2p3/2 of surface Si bonded to H and 2 Si, and to C of the species", "r²SCAN": 0.35, "HSE06": 0.35, "PBEsol": 0.27}], "agreement": {"margin": 0.1, "all methods": {"on_each_member's_sign": {"agree": 4, "disagree": 0}, "on_each_pair's_order": {"agree": 3, "disagree": 0, "too_close_to_tell": 3}}, "HSE06 against r²SCAN": {"on_each_member's_sign": {"agree": 4, "disagree": 0}, "on_each_pair's_order": {"agree": 3, "disagree": 0, "too_close_to_tell": 3}, "mean_difference": 0.0, "mean_absolute_difference_as_percent_of_the_mean_size": 0.9, "mean_absolute_difference_in_changes_between_members_as_percent_of_their_mean_size": 2.3}, "PBEsol against r²SCAN": {"on_each_member's_sign": {"agree": 4, "disagree": 0}, "on_each_pair's_order": {"agree": 3, "disagree": 0, "too_close_to_tell": 3}, "mean_difference": -0.0825, "mean_absolute_difference_as_percent_of_the_mean_size": 15.3, "mean_absolute_difference_in_changes_between_members_as_percent_of_their_mean_size": 9.7}}}]}